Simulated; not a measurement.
{"material": "amorphous Si₃₇As₃₃Se₃₀", "family": "selector and phase-change alloys", "design": {"base": "Se", "second": "Si", "second_percent": 37, "third": "As", "third_percent": 33, "fourth": null, "fourth_percent": 0}, "nominal_atomic_percent": {"As": 33.0, "Se": 30.0, "Si": 37.0}, "method": "A learned potential (a NEP) cooled 6 melts of about 100 atoms (starting temperature 1200 K) at 0.7 K/ps, under 0.3 GPa, and another, PET-MAD, annealed them. r²SCAN+rVV10 then relaxed each glass's atoms and volume at 0 K. The melts were cooled under a load, which was chosen to bring six trial glasses near their measured densities. So fast a quench leaves more disorder than a real glass has, and the composition may really crystallise or unmix. VASP then calculated the cells in r²SCAN+rVV10 at one k-point, without spin. A cell counts as relaxed if no force is over 0.15 eV/Å. A learned potential proposes how the ions follow a strain or a field, and directions in which it slides are pinned. That can leave one cell's modulus a fifth too high. The moduli are Voigt's averages, an upper bound. Neighbours are counted within 0.4 Å of the sum of their covalent radii but not across four-membered rings, and their means are over the atoms. The mean bond length averages each kind of bond's median. The formation energy is from the elements' crystals and molecules, whose runs had their own cutoff and k-meshes, with no correction. The electrons' responses are plain r²SCAN's. The spectrum is of independent electrons on a finer mesh, with the empty bands raised by HSE06's shift. Tauc's line is fitted where α is 100,000 to 400,000 per cm. The index is at 1550 nm, from that spectrum alone. The index leaves out the defects' absorption, below the Tauc gap or under 0.25 eV in r²SCAN. A nearly gapless cell's index can be a fifth from the others'.", "check_against_measurements": {"summary": "Against measurements on chalcogenide films and glasses, this method's mean error, and its root-mean-square error in a change, were: density 3% low and 4% (32 cases, and 1 with no value); Young's modulus 14% low and 20% (32 cases); index 7% high and 11% (18 cases); dielectric constant κ 4% high and 24% (8 cases, and 2 with no value); Tauc gap 22% low and 29% (27 cases). Over amorphous materials of all sorts, they were 1% high and 2% for 50 bond lengths, and 1% high and 13% for 53 coordination numbers. Between like materials the Tauc gap did no better than predicting no change. There were too few cases to judge dielectric constant κ. No formation energy or thermal conductivity was compared.", "properties": {"density": {"bar": "met", "least_change_taken_as_resolved": "10%"}, "Young's modulus": {"bar": "missed, with an error in a change of 20%, against a bar of 13% and 44% for predicting no change", "least_change_taken_as_resolved": "22%"}, "refractive index": {"bar": "missed, with an error in a change of 11%, against a bar of 3.5% and 22% for predicting no change", "least_change_taken_as_resolved": "13%"}, "mean bond length": {"bar": "missed, with an error in a change of 2.7% among films, against a bar of 2% and 22% for predicting no change", "least_change_taken_as_resolved": "4%"}, "mean coordination number": {"bar": "missed, with an error in a change of 13% (15% among films), against a bar of 10% and 69% for predicting no change", "least_change_taken_as_resolved": "17%"}}, "failed": {"Tauc gap, between like materials": "an error in a change of 29%, against a bar of 9% and 24% for predicting no change"}}, "remarks": ["Tauc's line is fitted to the cells' mean r²SCAN spectrum of independent electrons, raised by that much, where α is 100,000 to 400,000 cm⁻¹."], "density_g_per_cm3": {"mean": 3.72, "standard_error": 0.029, "cells": 6}, "youngs_modulus_gpa": {"mean": 33.174, "standard_error": 1.873, "cells": 6}, "refractive_index": {"mean": 2.898, "standard_error": 0.019, "cells": 4}, "static_dielectric_constant": {"mean": 10.212, "standard_error": 1.093, "cells": 2}, "tauc_gap_ev": {"mean": 1.542, "standard_error": 0.065, "cells": 4}, "mean_coordination": {"mean": 3.057, "standard_error": 0.004, "cells": 6}, "mean_bond_length_angstrom": {"mean": 2.368, "standard_error": 0.001, "cells": 6}, "formation_energy_ev_per_atom": {"mean": -0.114, "standard_error": 0.005, "cells": 6}, "reuss_lower_bound_on_youngs_modulus_gpa": 29.86, "neighbours": {"As": {"As": {"number": 1.051, "median_distance_angstrom": 2.487}, "Se": {"number": 0.116, "median_distance_angstrom": 2.434}, "Si": {"number": 1.813, "median_distance_angstrom": 2.396}}, "Se": {"As": {"number": 0.128, "median_distance_angstrom": 2.434}, "Si": {"number": 1.861, "median_distance_angstrom": 2.299}}, "Si": {"As": {"number": 1.617, "median_distance_angstrom": 2.396}, "Se": {"number": 1.509, "median_distance_angstrom": 2.299}, "Si": {"number": 0.865, "median_distance_angstrom": 2.364}}}, "spectrum": {"note": "Near and below the gap it includes the defect states that so fast a quench leaves.", "photon_energy_ev": [0.5, 1.0, 1.5, 2.0, 2.5, 3.0, 3.5, 4.0, 4.5], "epsilon_2": [3.396, 0.897, 1.207, 1.901, 3.378, 5.46, 7.647, 9.693, 11.157]}, "notes_on_the_results": {"remarks": ["Cell 1 gave no response to a field. Its gap in r²SCAN is under 0.25 eV, which is too narrow for a finite field.", "Cell 4 gave no response to a field. Its gap in r²SCAN is under 0.25 eV, which is too narrow for a finite field.", "HSE06's highest filled and lowest empty levels at Γ, which may be a defect's, lie 0.15, 0.93, 1.62, 0.19 eV apart in the cells. It puts the six levels on each side of the gap 0.40 eV further apart, on average, than r²SCAN does.", "The cells' own indices are 2.894, 2.946, 2.852, 2.900, and those cells' mean density is 3.709 g/cm³."]}, "run_times": ["melt and quench on a learned NEP in LAMMPS, and an anneal on PET-MAD-S 1.6, 6 runs (97 to 103 atoms): 1,093 to 1,245 s each on 4 vCPUs (AMD EPYC).", "r²SCAN+rVV10 relaxation in VASP, 6 runs (97 to 103 atoms): 298 to 1,197 s each on 16 vCPUs (AMD EPYC, Intel Xeon).", "r²SCAN response to a field in VASP, with no result, 2 runs: 116 to 204 s each on 16 vCPUs (AMD EPYC).", "r²SCAN+rVV10 elastic constants in VASP, 6 runs (97 to 103 atoms): 565 to 989 s each on 16 vCPUs (AMD EPYC, Intel Xeon).", "HSE06 levels in VASP, 4 runs (97 to 103 atoms): 137 to 1,381 s each on 16 vCPUs (AMD EPYC, Intel Xeon).", "r²SCAN optical spectrum in VASP, 4 runs (97 to 103 atoms): 397 to 598 s each on 16 vCPUs (AMD EPYC, Intel Xeon).", "r²SCAN response to a field in VASP, 2 runs (97 to 103 atoms): 1,421 to 1,998 s each on 16 vCPUs (AMD EPYC).", "r²SCAN+rVV10 force constants in VASP, 2 runs (97 to 103 atoms): 461 to 719 s each on 16 vCPUs (AMD EPYC)."]}